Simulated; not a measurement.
{"material": "amorphous SiO₂/largely crystalline HfO₂ with an oxide layer of 50% Tm and 50% Zr", "family": "dipole layers between amorphous silica and largely crystalline hafnia", "design": {"dopant": "Tm", "codopant": "Zr", "share": 50}, "added_cations_1e14_per_cm2": {"Tm": 3.63, "Zr": 3.63}, "method": "Learned potentials made this structure. NEP89 quenched the two films, and PET-MAD relaxed them, and then, with every mass set to 25 u, melted the middle of the stack at 5000 K, held it at 3200 K for 4.5 ps, cooled it to 1400 K in 9 ps and then to 100 K, and relaxed it. r²SCAN in our DFT code at 500 eV (PAW, Γ point, dipole correction) then relaxed it for up to 12 steps, towards 0.12 eV/Å. Atoms tagged 0 stayed where the potentials put them, and those tagged 2 moved as one body. The undoped stacks' and crystalline oxides' values were calculated beforehand in our DFT code, with the same PAW files. A threshold shift is the vacuum step of a blank, which is the same stack with a layer of HfO₂, less this stack's. The learned potential is poor for open 4f shells, so it melted Lu in place of Tm, and only the DFT relaxation tells the two apart. There Tm is trivalent, with its 4f electrons held in the core, so their levels are left out of the gap.", "check_against_measurements": "This method missed its check: for six elements, differences between mean shifts were 0.32 V off, where 0.25 was allowed and predicting no change gives 0.44. That supports a large change's direction, and not its size. The other quantities are unchecked. No measured shift was compared for Tm. No measured shift was compared for Zr.", "limits": "There is no silicon channel, gate metal or fixed charge, and the layer was put at the interface by hand. The potentials have no explicit long-range electrostatics. PET-MAD's energies favour large dipoles more than r²SCAN's do, so it probably exaggerates differences between layers. The slab's free faces can set its gap. The melt's height is fixed by an assumed volume for each oxide, which the added thickness mostly repeats.", "note": "This is one small glass. Its step scatters from glass to glass by 0.6 to 1.2 V, depending on the layer, so only the mean of many is a prediction. A state's shares are as our DFT code divides it among the atoms, and another division would give other shares.", "caution": "Some of these results are doubtful; see the notes after them.", "zero_of_the_shifts": "The blank only adds HfO₂ to HfO₂, which should shift nothing, yet its vacuum step lies 0.26 ± 0.05 V from that of the stack with no layer, for an unknown cause. So the zero of these shifts is unsure by about that much, and those from the blank were mostly more negative than the measured ones. This layer's mean shift is negative from the blank and positive from the stack with no layer, so the calculation doesn't show which way it moves a threshold.", "threshold_shift_of_all_cells_V": {"mean": -0.135, "standard_error": 0.071, "cells": 128, "mean_from_the_stack_with_no_layer": 0.13}, "r2SCAN": {"vacuum_step_hafnia_less_silica_eV": -1.77, "slab_gap_eV": 3.917, "highest_filled_state_shares": {"O": 0.94, "Si": 0.01, "Hf": 0.03, "Zr": 0.01, "Tm": 0.01}, "lowest_empty_state_shares": {"O": 0.37, "Si": 0.0, "Hf": 0.62, "Zr": 0.0, "Tm": 0.0}, "threshold_shift_V": 0.081, "largest_force_left_eV_per_angstrom": 0.36, "dopants": {"Tm": {"effective_coordination_number": 5.14, "oxygen_bond_angstrom": 2.223, "share_of_its_oxygens_on_Si": 0.21, "share_of_its_oxygens_on_Hf": 0.84}, "Zr": {"effective_coordination_number": 4.9, "oxygen_bond_angstrom": 2.056, "share_of_its_oxygens_on_Si": 0.55, "share_of_its_oxygens_on_Hf": 0.5}}, "Si_O_Si_bridges": 40, "oxygens_on_one_Si": 16, "O_O_bonds": 0}, "structure_from_the_learned_potentials": {"cell_angstrom": [10.5, 10.5, 29.0], "elements": "O O O O O O O O O Si O O Si Si O Si Si Si O O O O O O O Si O O O O O Si O O O O O O O O O O Si Si Si O Si O O O Si O O O Si Si O O Si Si Si O Si O Si Si O O Si O Si Si O Hf O O O O O O O Hf Hf O O O Hf Hf O Hf O O O Hf Hf O Hf O O O Hf O O O O O O Hf O O O O Hf O O Hf O Hf Hf O O O O Hf O Hf O O O O O Hf O Hf Hf O Hf Hf O Hf O Hf O O O O O Zr Tm O Tm O O O O O O Zr Zr O O Tm O Zr O Tm", "tags": "1001000100101011101011011101100011011110001100100000001011101111101100002221211212211121211222111111121212112122211111221221121112222212212221221111111111111111111111", "positions_angstrom": [[0.616, 0.403, 11.764], [7.977, 2.748, 6.781], [0.426, 9.484, 7.363], [0.504, 8.154, 11.324], [2.584, 2.646, 5.653], [4.185, 0.449, 6.114], [9.515, 9.741, 5.176], [1.502, 5.785, 9.761], [2.039, 4.202, 7.68], [7.746, 1.691, 7.976], [10.446, 5.645, 15.411], [6.371, 1.012, 7.52], [2.515, 0.808, 9.301], [0.568, 9.525, 5.737], [2.232, 3.864, 14.216], [5.241, 4.926, 9.586], [1.403, 1.918, 11.601], [9.56, 9.828, 8.151], [6.545, 10.261, 10.073], [1.297, 8.131, 5.239], [8.799, 6.033, 10.021], [4.117, 0.712, 9.575], [8.597, 4.931, 5.539], [9.002, 6.536, 12.904], [7.544, 2.115, 9.538], [2.497, 5.361, 13.54], [0.085, 3.268, 6.151], [6.405, 5.336, 13.109], [5.598, 6.014, 10.741], [8.351, 9.051, 7.395], [9.152, 0.88, 7.981], [5.559, 10.349, 6.772], [3.063, 1.916, 12.048], [8.437, 4.088, 13.81], [2.138, 6.81, 7.415], [1.906, 9.881, 9.774], [9.769, 9.605, 9.722], [5.008, 6.112, 16.809], [1.685, 1.996, 10.015], [9.245, 4.48, 8.123], [2.243, 1.184, 7.806], [7.773, 6.522, 7.49], [7.925, 5.66, 13.694], [4.336, 8.956, 12.332], [9.147, 3.828, 6.615], [1.614, 5.299, 5.356], [4.536, 2.622, 11.689], [8.038, 7.598, 5.154], [1.598, 0.23, 5.404], [6.657, 4.666, 8.75], [1.607, 3.85, 6.161], [4.051, 5.562, 8.673], [10.165, 6.702, 6.519], [6.602, 9.758, 5.633], [7.155, 1.1, 10.756], [1.216, 6.734, 6.08], [0.312, 9.318, 13.933], [2.379, 8.833, 15.451], [5.071, 9.859, 9.557], [2.69, 1.112, 6.236], [5.176, 6.083, 12.296], [2.772, 8.984, 12.806], [0.591, 9.614, 10.675], [4.435, 8.889, 10.694], [1.924, 9.553, 14.105], [8.066, 5.465, 8.671], [4.608, 3.622, 10.404], [8.348, 0.716, 11.729], [8.619, 6.443, 6.118], [5.19, 9.317, 8.004], [2.451, 5.576, 8.428], [8.099, 9.102, 5.784], [5.556, 3.938, 22.029], [4.086, 7.438, 23.416], [2.79, 2.191, 23.791], [4.192, 5.551, 19.844], [5.233, 9.188, 23.842], [2.957, 6.294, 14.754], [0.116, 3.067, 16.216], [8.085, 3.939, 21.839], [4.521, 0.624, 18.474], [6.672, 5.688, 22.32], [1.422, 2.191, 22.316], [1.579, 5.775, 20.231], [6.83, 5.811, 20.264], [7.738, 6.344, 15.179], [1.423, 9.19, 22.314], [5.689, 9.396, 18.262], [10.484, 2.188, 23.843], [9.227, 0.257, 13.464], [1.825, 0.241, 17.959], [2.791, 9.193, 23.789], [2.789, 5.694, 23.79], [4.086, 0.438, 23.419], [6.007, 4.031, 19.81], [1.391, 4.091, 18.26], [2.706, 4.052, 19.743], [6.834, 4.0, 18.091], [2.98, 2.395, 16.574], [1.079, 5.672, 12.823], [6.866, 5.685, 16.924], [2.836, 7.44, 21.832], [1.58, 9.117, 20.036], [5.231, 5.687, 23.842], [2.232, 0.635, 14.276], [8.04, 5.691, 23.796], [6.873, 2.163, 20.195], [3.345, 2.156, 14.615], [0.306, 3.94, 22.03], [6.811, 9.321, 20.103], [0.307, 7.44, 22.029], [10.484, 9.19, 23.842], [9.337, 7.439, 23.422], [8.875, 6.079, 18.308], [10.34, 8.154, 16.992], [3.043, 7.167, 19.75], [6.806, 7.619, 18.032], [0.266, 9.479, 18.395], [4.085, 3.937, 23.42], [8.086, 0.44, 21.837], [8.218, 9.242, 14.456], [8.042, 2.192, 23.797], [8.087, 7.438, 21.838], [1.173, 2.232, 17.549], [10.14, 1.756, 14.191], [6.673, 2.19, 22.322], [1.977, 2.088, 20.003], [6.318, 3.877, 15.754], [7.014, 0.43, 17.884], [2.836, 0.44, 21.833], [5.558, 0.44, 22.03], [9.338, 0.438, 23.42], [0.307, 0.44, 22.026], [1.421, 5.691, 22.316], [2.97, 0.233, 19.618], [5.232, 2.189, 23.846], [6.674, 9.189, 22.319], [8.099, 0.481, 19.582], [5.56, 7.439, 22.028], [9.336, 3.939, 23.423], [8.041, 9.192, 23.794], [8.024, 7.355, 19.58], [2.833, 3.94, 21.835], [10.483, 5.69, 23.844], [4.735, 3.144, 13.248], [7.555, 1.226, 14.311], [5.083, 8.952, 16.37], [6.613, 2.931, 14.121], [6.252, 10.054, 14.804], [9.854, 0.865, 18.547], [9.692, 7.695, 14.895], [5.977, 1.842, 11.634], [4.373, 3.192, 19.01], [3.72, 5.393, 12.457], [0.578, 3.102, 12.218], [4.112, 8.852, 19.447], [5.133, 10.112, 13.078], [3.573, 7.42, 16.234], [0.053, 6.265, 11.096], [5.173, 1.505, 15.277], [2.331, 7.043, 17.838], [5.372, 2.281, 17.292], [5.079, 7.583, 12.858], [0.028, 3.704, 14.274], [9.219, 9.063, 19.587], [0.32, 5.882, 17.432]]}, "structure_after_r2SCAN": {"cell_angstrom": [10.5, 10.5, 29.0], "elements": "O O O O O O O O O Si O O Si Si O Si Si Si O O O O O O O Si O O O O O Si O O O O O O O O O O Si Si Si O Si O O O Si O O O Si Si O O Si Si Si O Si O Si Si O O Si O Si Si O Hf O O O O O O O Hf Hf O O O Hf Hf O Hf O O O Hf Hf O Hf O O O Hf O O O O O O Hf O O O O Hf O O Hf O Hf Hf O O O O Hf O Hf O O O O O Hf O Hf Hf O Hf Hf O Hf O Hf O O O O O Zr Tm O Tm O O O O O O Zr Zr O O Tm O Zr O Tm", "tags": "1001000100101011101011011101100011011110001100100000001011101111101100002221211212211121211222111111121212112122211111221221121112222212212221221111111111111111111111", "positions_angstrom": [[0.696, 0.286, 11.78], [7.977, 2.748, 6.781], [0.426, 9.484, 7.363], [0.538, 8.104, 11.315], [2.584, 2.646, 5.653], [4.185, 0.449, 6.114], [9.515, 9.741, 5.176], [1.518, 5.757, 9.752], [2.039, 4.202, 7.68], [7.746, 1.691, 7.976], [10.448, 5.489, 15.218], [6.371, 1.012, 7.52], [2.534, 0.771, 9.292], [0.568, 9.525, 5.737], [2.354, 3.833, 14.263], [5.251, 4.95, 9.577], [1.532, 1.79, 11.671], [9.56, 9.828, 8.151], [6.586, 10.298, 10.088], [1.297, 8.131, 5.239], [8.794, 6.022, 10.015], [4.139, 0.687, 9.58], [8.597, 4.931, 5.539], [9.119, 6.458, 12.775], [7.585, 2.134, 9.534], [2.519, 5.336, 13.578], [0.085, 3.268, 6.151], [6.541, 5.287, 13.003], [5.58, 6.043, 10.735], [8.351, 9.051, 7.395], [9.152, 0.88, 7.981], [5.559, 10.349, 6.772], [3.204, 1.896, 11.987], [8.568, 3.977, 13.68], [2.138, 6.81, 7.415], [1.942, 9.823, 9.731], [9.797, 9.578, 9.716], [5.079, 5.984, 16.471], [1.696, 1.916, 10.068], [9.245, 4.48, 8.123], [2.243, 1.184, 7.806], [7.773, 6.522, 7.49], [8.076, 5.553, 13.563], [4.442, 8.923, 12.242], [9.147, 3.828, 6.615], [1.614, 5.299, 5.356], [4.638, 2.638, 11.679], [8.038, 7.598, 5.154], [1.598, 0.23, 5.404], [6.657, 4.666, 8.75], [1.607, 3.85, 6.161], [4.051, 5.562, 8.673], [10.165, 6.702, 6.519], [6.602, 9.758, 5.633], [7.264, 1.112, 10.762], [1.216, 6.734, 6.08], [0.535, 9.271, 13.962], [2.851, 9.037, 15.296], [5.125, 9.862, 9.547], [2.69, 1.112, 6.236], [5.276, 6.082, 12.313], [2.877, 8.938, 12.677], [0.638, 9.543, 10.641], [4.539, 8.803, 10.62], [2.126, 9.589, 13.991], [8.066, 5.465, 8.671], [4.671, 3.635, 10.406], [8.469, 0.76, 11.733], [8.619, 6.443, 6.118], [5.19, 9.317, 8.004], [2.451, 5.576, 8.428], [8.099, 9.102, 5.784], [6.185, 3.749, 21.856], [4.715, 7.25, 23.244], [3.419, 2.003, 23.618], [4.804, 5.388, 19.537], [5.862, 8.999, 23.669], [2.723, 6.356, 14.817], [0.351, 3.259, 16.435], [8.714, 3.751, 21.666], [5.052, 0.383, 18.263], [7.301, 5.499, 22.147], [2.051, 2.003, 22.144], [2.245, 5.555, 20.105], [7.439, 5.609, 20.116], [7.871, 6.276, 15.022], [2.052, 9.001, 22.141], [6.237, 9.152, 18.113], [11.113, 1.999, 23.67], [9.433, 0.228, 13.46], [2.284, 0.04, 17.857], [3.42, 9.004, 23.616], [3.418, 5.506, 23.617], [4.715, 0.25, 23.246], [6.632, 3.86, 19.605], [1.978, 3.922, 18.183], [3.348, 3.848, 19.564], [7.384, 3.974, 17.855], [3.024, 2.152, 16.443], [1.182, 5.56, 12.71], [6.911, 5.554, 16.649], [3.465, 7.251, 21.659], [2.167, 8.907, 19.914], [5.86, 5.499, 23.669], [2.313, 0.69, 14.011], [8.669, 5.502, 23.623], [7.494, 1.993, 19.976], [3.52, 2.087, 14.576], [0.935, 3.752, 21.857], [7.37, 9.136, 19.923], [0.936, 7.252, 21.856], [11.113, 9.001, 23.669], [9.966, 7.251, 23.249], [9.922, 6.03, 18.629], [10.717, 8.021, 16.736], [3.583, 6.985, 19.588], [7.337, 7.275, 17.858], [0.83, 9.161, 18.21], [4.714, 3.749, 23.247], [8.715, 0.251, 21.664], [8.424, 9.164, 14.281], [8.671, 2.003, 23.624], [8.716, 7.25, 21.665], [1.426, 2.078, 17.593], [10.197, 1.615, 14.54], [7.302, 2.002, 22.149], [2.519, 1.901, 19.839], [6.478, 3.732, 15.608], [7.544, 0.215, 17.704], [3.465, 0.252, 21.66], [6.187, 0.252, 21.857], [9.968, 0.25, 23.248], [0.936, 0.251, 21.853], [2.05, 5.503, 22.143], [3.494, 0.031, 19.422], [5.862, 2.0, 23.674], [7.303, 9.001, 22.146], [8.664, 0.265, 19.418], [6.189, 7.25, 21.856], [9.965, 3.75, 23.25], [8.67, 9.004, 23.622], [8.632, 7.153, 19.456], [3.462, 3.752, 21.662], [11.112, 5.502, 23.671], [4.843, 3.154, 13.235], [7.682, 1.122, 14.254], [5.506, 8.739, 16.254], [6.773, 2.81, 13.94], [6.407, 9.909, 14.602], [10.382, 0.674, 18.382], [9.888, 7.594, 14.78], [6.126, 1.911, 11.666], [5.009, 2.962, 18.8], [3.837, 5.428, 12.619], [0.654, 2.864, 12.396], [4.681, 8.652, 19.296], [5.221, 10.133, 12.913], [3.762, 7.473, 16.093], [0.071, 6.218, 11.082], [5.35, 1.377, 15.201], [2.643, 7.111, 17.755], [6.095, 1.966, 17.176], [5.219, 7.599, 12.883], [0.14, 3.561, 14.375], [9.78, 8.916, 19.426], [0.828, 5.519, 17.157]]}, "notes_on_the_results": {"known_limit": "Where our DFT code holds a lanthanide's 4f shell in the core, it uses pslibrary's PAW files with an added f projector. That projector was set by agreement with VASP, so a repeat in VASP isn't wholly independent. "}, "run_times": ["melt and quench of 2 cells with the learned potential PET-MAD, 64 runs (166 atoms): 2,627 to 6,850 s each on 4 vCPUs (AMD EPYC, Intel Xeon).", "r²SCAN relaxation in our DFT code, 128 runs (166 atoms): 137 to 1,995 s each on 16 vCPUs (AMD EPYC, Intel Xeon).", "HSE06 single point in our DFT code, 4 runs (166 atoms): 693 to 1,357 s each on 16 vCPUs (AMD EPYC, Intel Xeon)."]}